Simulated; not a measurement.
{"formula": "C14H28Cu2O20", "space_group": "P-1", "property": "relaxed structure and formation energy", "method": {"name": "r²SCAN+rVV10", "program": "dft", "known_error": "On molecular and organic crystals with hydrogen in our tests, none with a Hubbard U, it put 14 formation energies 0.1 eV per atom below their measured enthalpies, and made volumes 5% too small, on average. Its competing phases and elements may have used one too. Put on one zero, their energies agreed within 0.13 meV per atom in nine of ten, but about one magnetic run in fifty ended in another state."}, "notes": ["DFT took every step of the relaxation. No distortion of lower symmetry was looked for, except any that an order of spins or orbitals brings, so the crystal may be unstable against one.", "The hull is built from a list of measured and predicted phases of these elements, in the same method. Most of those were relaxed by a learned potential and then loosely by DFT, which in a few left the potential's cell as it was.", "The formula unit of a net moment is CuH₁₄C₇O₁₀.", "In our tests the cohesive energies of 22 transition metals missed by 0.4 eV per atom on average, and a compound carries its elements' errors in proportion.", "The formation energy leaves out zero-point energy, which matters with so much hydrogen.", "An organic compound can lie far above the hull and still keep, since its bonds change only over high barriers.", "The groups are judged by their atoms' distances, and leave out bonds to metals.", "A label such as H1 counts that element's sites, in the structure's order.", "The formation energy is relative to fcc Cu, H₂ molecules, graphite and O₂ molecules.", "Our list of phases has no other structure of this formula, so none was compared.", "r²SCAN binds monovalent Cu in oxides too weakly against divalent Cu and the metal, by about 0.1 eV for each Cu atom in our test against measurement. So it makes Cu₂O unstable against CuO and Cu, though the real one is stable.", "Without a U, the gap in r²SCAN+rVV10 of a compound with moments on an open d shell can be several times too narrow.", "r²SCAN+rVV10 can choose the wrong magnetic order, or give one to a crystal that really has none."], "caution": "Some of these results are doubtful; see the notes after them.", "values": {"formation_energy_eV_per_atom": -0.796, "energy_above_hull_meV_per_atom": 99, "cohesive_energy_eV_per_atom": 4.52, "band_gap_eV": 1.51, "gap_is_direct": false, "least_direct_gap_eV": 1.53, "density_g_per_cm3": 2.04, "volume_Å3_per_atom": 8.2, "magnetic_order": "ferromagnetic", "kind_of_order_is_decided_in_this_method": false, "net_moment_μB_per_formula_unit": 1.0, "covalent_groups_of_non_metals_per_formula_unit": {"H2O": 12, "C14H4O8": 1}, "dimensions_of_bonding": 1, "is_polar": false, "nearest_neighbours_Å": {"H–O": 0.97, "H–C": 1.08, "C–O": 1.25, "C–C": 1.37, "Cu–O": 1.95}, "neighbours": {"Cu": "6 O (4 at 1.95 to 2.00, 1 at 2.26 and 1 at 2.75 Å)", "H1": "1 O at 0.97 Å, facing 1 O at 2.47 Å (O–H···O 113°)", "H2, H4, H10, H12 and H13": "1 O at 0.99 to 1.00 Å, facing 1 O at 1.60 to 1.73 Å (O–H···O 163 to 174°)", "H3, H5, H6, H8, H11 and H14": "1 O at 0.97 to 0.99 Å, facing 1 O at 1.76 to 1.99 Å (O–H···O 142 to 175°)", "H7 and H9": "1 C at 1.08 Å", "C1, C2 and C4": "3 C at 1.37 to 1.50 Å", "C3 and C5": "2 O at 1.25 to 1.28 Å (123 to 125° apart) and 1 C at 1.49 to 1.50 Å", "C6 and C7": "1 H at 1.08 Å and 2 C at 1.37 to 1.40 Å (C–C–C 121°)", "O1, O5 and O10": "2 H at 0.97 to 1.00 Å (107 to 108° apart) and 1 Cu at 1.95 to 2.00 Å", "O2, O8 and O9": "2 H at 0.97 to 0.99 Å (105 to 107° apart)", "O3": "1 C at 1.25 Å and 1 Cu at 2.75 Å (C–O–Cu 74°)", "O4": "1 C at 1.28 Å and 1 Cu at 1.98 Å (C–O–Cu 109°)", "O6": "1 C at 1.27 Å", "O7": "1 C at 1.26 Å and 1 Cu at 2.26 Å (C–O–Cu 128°)"}, "shortest_distances_of_other_pairs_Å": {"Cu–C": 2.68}, "lowest_mixture_of_other_formulas": [{"formula": "H2O", "space_group": "R-3", "share_of_atoms": 0.656, "formation_energy_eV_per_atom": -1.067, "structure_is_from": "the Materials Project"}, {"formula": "C", "share_of_atoms": 0.172}, {"formula": "CO2", "space_group": "Pa-3", "share_of_atoms": 0.141, "formation_energy_eV_per_atom": -1.384, "structure_is_from": "the Materials Project"}, {"formula": "Cu", "share_of_atoms": 0.031}], "energy_above_that_mixture_meV_per_atom": 99}, "structure": {"cell": {"a": 7.166, "b": 8.143, "c": 9.439, "alpha": 83.87, "beta": 79.03, "gamma": 76.42}, "sites": [["Cu", "2i", 0.2109, 0.2045, 0.4143], ["H", "2i", -0.0373, 0.6109, 0.9186], ["H", "2i", 0.0736, 0.7248, 0.7169], ["H", "2i", 0.0886, 0.8919, 0.6164], ["H", "2i", 0.1034, 0.4938, 0.8058], ["H", "2i", 0.2105, 0.4931, 0.2719], ["H", "2i", 0.3107, 0.6398, 0.8959], ["H", "2i", 0.3469, 0.2575, 0.8649], ["H", "2i", 0.3882, 0.6719, 0.0303], ["H", "2i", 0.409, 0.113, 0.1005], ["H", "2i", 0.3806, 0.3609, 0.1839], ["H", "2i", 0.3429, 0.4696, 0.6151], ["H", "2i", 0.464, 0.58, 0.3202], ["H", "2i", 0.4845, 0.6919, 0.5875], ["H", "2i", 0.4694, 0.8485, 0.4678], ["C", "2i", 0.0178, 0.9588, 0.069], ["C", "2i", 0.1092, 0.1446, 0.8572], ["C", "2i", 0.1137, 0.2109, 0.7031], ["C", "2i", 0.1788, 0.983, 0.126], ["C", "2i", 0.2649, 0.8718, 0.2458], ["C", "2i", 0.2527, 0.1764, 0.9222], ["C", "2i", 0.287, 0.0957, 0.0561], ["O", "2i", 0.0534, 0.7817, 0.6213], ["O", "2i", 0.0956, 0.5864, 0.8679], ["O", "2i", 0.1166, 0.363, 0.6696], ["O", "2i", 0.132, 0.1027, 0.6099], ["O", "2i", 0.2501, 0.3751, 0.2486], ["O", "2i", 0.2912, 0.7139, 0.2363], ["O", "2i", 0.3222, 0.9397, 0.3383], ["O", "2i", 0.4156, 0.6789, 0.9251], ["O", "2i", 0.4313, 0.5159, 0.6566], ["O", "2i", 0.4725, 0.2001, 0.4461]], "relaxed_in": "r²SCAN+rVV10", "before_relaxation": {"source": "a measured one from the Crystallography Open Database", "space_group": "P-1", "cell": {"a": 7.37, "b": 8.63, "c": 9.737, "alpha": 83.65, "beta": 76.73, "gamma": 78.02}, "sites": [["Cu", "2i", 0.2107, 0.2069, 0.4184], ["H", "2i", 0.0321, 0.5101, 0.9647], ["H", "2i", 0.0905, 0.7153, 0.6795], ["H", "2i", 0.0932, 0.8853, 0.583], ["H", "2i", 0.1311, 0.4787, 0.8086], ["H", "2i", 0.1584, 0.3662, 0.1882], ["H", "2i", 0.3117, 0.6127, 0.9137], ["H", "2i", 0.3331, 0.2416, 0.8751], ["H", "2i", 0.3437, 0.6836, 0.0572], ["H", "2i", 0.3734, 0.118, 0.0956], ["H", "2i", 0.3758, 0.3573, 0.1999], ["H", "2i", 0.3757, 0.4202, 0.6351], ["H", "2i", 0.4155, 0.6126, 0.3377], ["H", "2i", 0.4857, 0.7016, 0.596], ["H", "2i", 0.4948, 0.86, 0.4784], ["C", "2i", 0.0123, 0.9621, 0.0683], ["C", "2i", 0.1174, 0.1373, 0.8585], ["C", "2i", 0.1339, 0.2007, 0.7066], ["C", "2i", 0.1659, 0.9899, 0.1245], ["C", "2i", 0.2379, 0.8914, 0.2466], ["C", "2i", 0.2543, 0.169, 0.9216], ["C", "2i", 0.2781, 0.095, 0.0541], ["O", "2i", 0.0642, 0.7714, 0.5852], ["O", "2i", 0.0967, 0.5629, 0.8738], ["O", "2i", 0.1459, 0.3432, 0.6739], ["O", "2i", 0.1526, 0.0986, 0.6158], ["O", "2i", 0.2403, 0.3757, 0.2576], ["O", "2i", 0.2542, 0.7423, 0.2456], ["O", "2i", 0.2911, 0.959, 0.3339], ["O", "2i", 0.3878, 0.6426, 0.9677], ["O", "2i", 0.4809, 0.4692, 0.6423], ["O", "2i", 0.4861, 0.1897, 0.426]]}}, "measured": ["The calculation began from the structure of COD 7200450 (Koner and Goldberg, CrystEngComm, 2009, doi:10.1039/b815885a)."], "notes_on_the_results": {"notes": ["Another state ties with parallel spins, which are shown by convention.", "The lowest orders that were compared lie within 1 meV per magnetic atom of each other, so in this method the crystal would order only below about 10 K, if at all, unless other pairs of spins couple more strongly.", "The crystal's relaxation moved far from the starting structure.", "Its volume ends 11% smaller than in the measured structure from which it began. The calculation leaves out thermal and zero-point expansion.", "The strongest bonds, judged by their lengths, form chains and separate H₂O groups, and the shortest contact between those is H–O at 1.60 Å. Between atoms other than H it is O–O at 2.60 Å.", "Started from a learned potential's guess instead, DFT ends with 32 of the 64 atoms over 0.15 Å from the places that are given, by up to 1.41 Å for H, in a cell that is strained by up to 5%. That is 571 meV higher for all 64 atoms together, though on another k-mesh.", "The magnetic order is undecided, since the lowest states are too close to rank with confidence.", "The gap depends on the order: in r²SCAN+rVV10 and on the same k-points, another state, with opposed spins and no net moment, has a gap that is 0.09 eV wider.", "The band gap is indirect, from the zone-boundary point k = (0, 0.5, 0) to Γ. Both edges of the gap belong to the minority spin. The least direct gap within one spin lies at the zone-boundary point k = (0, 0.5, 0). Here k is in the reciprocal axes of the conventional cell."]}, "run_times": {"relaxation_and_ground_state": ["The learned potential PET-MAD, first guess at the structure, which DFT may not use (64 atoms): 53 s on 4 vCPUs (AMD EPYC).", "r²SCAN+rVV10 single point, 46 runs: from 11 s (64 atoms, 24 k-points, light settings) to 30 s (128 atoms, 12 k-points, spin-polarised, light settings) on 16 vCPUs (AMD EPYC), summing to 17 min.", "r²SCAN+rVV10 relaxation, 8 runs (spin-polarised): from 28 s (64 atoms, 24 k-points, 2 steps) to 2.5 min (128 atoms, 40 k-points, 2 steps) on 16 vCPUs (AMD EPYC), summing to 10 min.", "r²SCAN+rVV10 single point with band energies, 2 runs (64 atoms, 80 k-points, spin-polarised): 54 s (bands at 14 k-points) and 1.7 min (bands at 108 k-points) on 16 vCPUs (AMD EPYC).", "Together these used 8.1 vCPU-hours."]}}